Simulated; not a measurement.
{"reaction": "SbH2(NiPr2) → SbH2(NHiPr) + propene", "what": "Loss of an alkene from NiPr2 in (diisopropylamido)dihydridoantimony, in the gas", "ligands": {"NiPr2": "diisopropylamido", "NHiPr": "isopropylamido"}, "about": "Each species is calculated as one uncharged molecule in vacuum, in its lowest form found, whatever its form in a real solid, liquid or vapour. Molecules are chosen to fill series, and some have never been made.", "series": ["Loss of an alkene from NiPr2 in MH2(NiPr2), in the gas", "Loss of an alkene from X in SbH2X, in the gas"], "method": {"program": "Our DFT code, in Gaussian basis sets, with all electrons and scalar relativity (X2C).", "structures": "Shapes, conformers and spins were searched with the learned potential OrbMol-v2. The lowest few of each spin were then relaxed in PBE0-D3(BJ), which also gave the harmonic vibrations. That used x2c-TZVPPall on C and H, and the energies' basis on other atoms.", "energies": "Single points on those structures, each with a search for lower electronic states, in x2c-TZVPPall (quadruple zeta from K on) with added diffuse functions, and with no counterpoise correction. Open shells are unrestricted, and so is a singlet where that lowers it. Each species has the spin that is lowest in ωB97M-V, which is the main method. ωB97M(2) is a double hybrid.", "CCSD(T)": "On restricted Hartree–Fock orbitals, in x2c-TZVPPall, plus MP2's change on going to x2c-QZVPPall with added diffuse functions. Hf to Hg instead have cc-pwCVTZ-PP and cc-pwCVQZ-PP, with core potentials. The valence is correlated, with any shells just under it, and the rest is frozen. It isn't extrapolated to a complete basis.", "ωB97M-V in PySCF": "A repeat in a second code, PySCF, on the same structures, in def2-TZVPPD, which has core potentials beyond Kr and otherwise no relativity.", "thermal_terms": "An ideal gas at 1 bar, of rigid rotors with PBE0-D3(BJ)'s unscaled harmonic vibrations. The entropy of modes under about 100 cm⁻¹ is damped by Grimme's formula. Only one conformer counts, so entropies and free energies of floppy molecules are rough. All the methods share these terms, and the spin–orbit shift.", "charges_and_bond_orders": "Intrinsic charges and spin populations come from our DFT code's own form of intrinsic atomic orbitals, and bond orders are Wiberg–Mayer indices in similar orbitals.", "spin_orbit_coupling": "Its shift is that of self-consistent two-component PBE0, in a triple-zeta basis with spin–orbit core potentials on heavy atoms. A light degenerate radical has its first-order lowering instead, and a free F, Cl or Br atom has its hydride's shift plus that lowering (an atom's from our DFT code's built-in PBE atom)."}, "check_against_measurements": "This kind of step is unchecked, as the check had no such case. On 16 measured enthalpies of reductive elimination (of H2, CH4, SiH4 or a halogen, mostly from groups 13 and 14), ωB97M-V is off by a mean of 11 kJ/mol (3.7%), and passes the marks that were set beforehand.", "check_of_the_search": "Of 139 random reactions that were searched again, with 2.5 times the effort and other random starts, 0 of 263 species and 2 of 32 saddles came out over 4 kJ/mol lower. The largest fall in a barrier was 41 kJ/mol (13%). The reaction enthalpies moved by a mean of 0.1 kJ/mol (0.04%). That leaves out 1 whose repeat hadn't ended.", "products_less_reactants": {"enthalpy_at_298_K_kJ_per_mol": {"ωB97M-V": 62.1, "PBE0-D3(BJ)": 70.4, "r²SCAN-D4": 60.8, "ωB97M(2)": 64.7, "CCSD(T)": 61.2, "ωB97M-V in PySCF": 62.7}, "agreement": "The 6 values agree on its sign. They span 10 kJ/mol, or 15% of ωB97M-V's.", "its_parts_kJ_per_mol": {"ωB97M-V electronic energy": 71.5, "spin–orbit shift": 0.0, "PBE0-D3(BJ) zero-point energy": -12.0, "heating to 298 K": 2.5}, "PBE0-D3(BJ)_entropy_at_298_K_J_per_mol_K": 189, "ωB97M-V_Gibbs_energy_at_1_bar_kJ_per_mol": {"298 K": 6, "500 K": -34, "700 K": -73}, "D3(BJ)_dispersion's_part_of_PBE0's_value_kJ_per_mol": 20.9}, "barrier": {"path": "One step, in the reactant's spin, in which a hydrogen moves from the alkyl group's second carbon to the ligand's donor atom, whose bond to that group breaks. No other mechanism was searched, and one may be faster.", "search": "It's the lowest found in 32 tries with the learned potential OrbMol-v2, refined in PBE0-D3(BJ). Only the potential's own saddle, which lies close by, was followed downhill to both sides.", "check_against_measurements": "This kind of step is unchecked, as the check had no such case. A check on 9 measured activation energies (of β-hydride elimination from alkyls of B, Al and Ga, and of the decay of SiH4, Si2H6 and GeH4) missed its marks, as only 5 gave a saddle in PBE0. With ωB97M-V added for such saddles, 9 of the same cases give one, and ωB97M-V is off by a mean of 10 kJ/mol (6.3%), and most on Si2H6, whose saddle lies under its products. Its changes between like molecules are 83% off, and too few are clear for a verdict.", "from_the_separate_reactants_to_the_saddle_without_tunnelling": {"enthalpy_at_298_K_kJ_per_mol": {"ωB97M-V": 262.2, "PBE0-D3(BJ)": 250.2, "r²SCAN-D4": 245.8, "ωB97M(2)": 262.9, "CCSD(T)": 259.2, "ωB97M-V in PySCF": 262.1}, "agreement": "The 6 values agree on its sign. They span 17 kJ/mol, or 7% of ωB97M-V's.", "its_parts_kJ_per_mol": {"ωB97M-V electronic energy": 278.6, "spin–orbit shift": -0.1, "PBE0-D3(BJ) zero-point energy": -15.8, "heating to 298 K": -0.5}, "PBE0-D3(BJ)_entropy_at_298_K_J_per_mol_K": -5, "ωB97M-V_Gibbs_energy_at_1_bar_kJ_per_mol": {"298 K": 264, "500 K": 264, "700 K": 265}, "D3(BJ)_dispersion's_part_of_PBE0's_value_kJ_per_mol": -2.3}, "saddle_in_PBE0-D3(BJ)": {"imaginary_wavenumber_cm⁻¹": 1549, "breaking": [{"bond": "C–H", "length_Å": 1.595, "order": 0.33}, {"bond": "N–C", "length_Å": 1.539, "order": 0.89}], "forming": [{"bond": "N–H", "length_Å": 1.195, "order": 0.52}], "moving_hydrogen's_intrinsic_charge_e": 0.27, "centre's_intrinsic_charge_e": 0.57, "atoms_Å": "Sb 0.000 0.000 0.000; H -0.406 -0.804 -1.454; H 0.312 -1.511 0.766; C 3.456 -1.486 0.678; C 3.000 -0.974 -0.677; C 2.436 -2.083 -1.544; N 2.058 0.157 -0.594; C 2.587 1.524 -0.122; C 2.417 1.815 1.353; C 1.819 2.382 -1.096; H 4.173 -2.299 0.546; H 3.943 -0.705 1.261; H 2.612 -1.872 1.253; H 3.877 -0.557 -1.190; H 3.211 -2.827 -1.737; H 2.088 -1.695 -2.502; H 1.601 -2.586 -1.054; H 3.655 1.483 -0.367; H 1.365 1.988 1.598; H 2.794 1.020 2.000; H 2.954 2.733 1.599; H 1.100 3.062 -0.642; H 1.715 0.845 -1.509; H 2.446 2.915 -1.810"}}, "rates": {"method": "Transition-state theory for this one path, with no tunnelling or recrossing. It's capped where the step or its reverse would outrun the collisions of hard spheres 5 Å across. It's the forward rate alone, in the high-pressure limit, so a small molecule at a reactor's pressure can be far slower, and a surface far faster. The rates aren't checked against measurements, and an error of 10 kJ/mol changes one 8-fold at 300 °C. The methods share their entropies, whose error can be tenfold too, and isn't in the spread.", "200 °C": {"log10_of_the_rate_per_s": {"ωB97M-V": -16.2, "PBE0-D3(BJ)": -14.8, "r²SCAN-D4": -14.4, "ωB97M(2)": -16.2, "CCSD(T)": -15.8}, "spread_across_methods_in_powers_of_ten": 1.9, "in_ωB97M-V": {"set_by": "the saddle", "ΔH_kJ_per_mol": 262, "log10_of_the_prefactor_of_exp(−ΔH/RT)_per_s": 12.8}}, "300 °C": {"log10_of_the_rate_per_s": {"ωB97M-V": -11.0, "PBE0-D3(BJ)": -9.9, "r²SCAN-D4": -9.5, "ωB97M(2)": -11.1, "CCSD(T)": -10.7}, "spread_across_methods_in_powers_of_ten": 1.6, "in_ωB97M-V": {"set_by": "the saddle", "ΔH_kJ_per_mol": 262, "log10_of_the_prefactor_of_exp(−ΔH/RT)_per_s": 12.9}}, "400 °C": {"log10_of_the_rate_per_s": {"ωB97M-V": -7.4, "PBE0-D3(BJ)": -6.5, "r²SCAN-D4": -6.1, "ωB97M(2)": -7.5, "CCSD(T)": -7.2}, "spread_across_methods_in_powers_of_ten": 1.3, "in_ωB97M-V": {"set_by": "the saddle", "ΔH_kJ_per_mol": 262, "log10_of_the_prefactor_of_exp(−ΔH/RT)_per_s": 12.9}}}, "species": [{"species": "SbH2(NiPr2)", "name": "(diisopropylamido)dihydridoantimony", "formula": "C6H16NSb", "spin": "singlet", "starts_relaxed": {"by the learned potential": 32, "by DFT, until clearly higher": 3}, "in_PBE0-D3(BJ)": {"bonds_to_the_centre": [{"ligand": "H", "count": 1, "distances_Å": {"Sb–H": 1.728}, "bond_order": 0.93, "relaxed_force_constant_N_per_m": 203, "ligand's_intrinsic_charge_e": -0.14}, {"ligand": "H", "count": 1, "distances_Å": {"Sb–H": 1.714}, "bond_order": 0.95, "relaxed_force_constant_N_per_m": 219, "ligand's_intrinsic_charge_e": -0.11}, {"ligand": "NiPr2", "count": 1, "distances_Å": {"Sb–N": 2.025}, "bond_order": 0.88, "relaxed_force_constant_N_per_m": 258, "ligand's_intrinsic_charge_e": -0.32}], "angles_degrees": {"H–Sb–H": [90], "H–Sb–N": [93, 98]}, "centre's_charge_e": {"intrinsic": 0.56, "Bader": 1.21}, "dipole_moment_D": 0.77, "highest_filled_level_eV": -6.01, "orbital_gap_eV": 5.58, "zero_point_energy_kJ_per_mol": 546.6, "entropy_at_298_K_J_per_mol_K": 447, "strongest_harmonic_infrared_bands_[cm⁻¹,km/mol]": [[1227, 101], [1873, 215], [1937, 184], [3121, 93], [3136, 59]], "atoms_Å": "Sb 0.000 0.000 0.000; H 0.102 1.006 1.401; H -0.692 1.295 -0.883; C 3.006 -1.325 0.734; C 2.831 -0.736 -0.664; C 2.503 -1.831 -1.669; N 1.853 0.345 -0.740; C 2.363 1.713 -0.759; C 3.133 2.001 -2.043; C 3.182 2.091 0.471; H 3.812 -2.062 0.752; H 3.232 -0.550 1.466; H 2.092 -1.837 1.052; H 3.793 -0.303 -0.956; H 3.255 -2.623 -1.651; H 2.447 -1.420 -2.677; H 1.537 -2.288 -1.436; H 1.480 2.359 -0.772; H 4.054 1.418 -2.105; H 2.520 1.763 -2.914; H 3.413 3.055 -2.091; H 2.614 1.916 1.386; H 3.458 3.147 0.440; H 4.107 1.511 0.524"}}, {"species": "SbH2(NHiPr)", "name": "dihydrido(isopropylamido)antimony", "formula": "C3H10NSb", "spin": "singlet", "starts_relaxed": {"by the learned potential": 32, "by DFT, until clearly higher": 3}, "in_PBE0-D3(BJ)": {"bonds_to_the_centre": [{"ligand": "H", "count": 1, "distances_Å": {"Sb–H": 1.728}, "bond_order": 0.93, "relaxed_force_constant_N_per_m": 205, "ligand's_intrinsic_charge_e": -0.14}, {"ligand": "H", "count": 1, "distances_Å": {"Sb–H": 1.714}, "bond_order": 0.95, "relaxed_force_constant_N_per_m": 221, "ligand's_intrinsic_charge_e": -0.12}, {"ligand": "NHiPr", "count": 1, "distances_Å": {"Sb–N": 2.021}, "bond_order": 0.91, "relaxed_force_constant_N_per_m": 258, "ligand's_intrinsic_charge_e": -0.33}], "angles_degrees": {"H–Sb–H": [90], "H–Sb–N": [93, 100]}, "centre's_charge_e": {"intrinsic": 0.58, "Bader": 1.21}, "dipole_moment_D": 0.75, "highest_filled_level_eV": -6.66, "orbital_gap_eV": 5.99, "zero_point_energy_kJ_per_mol": 325.3, "entropy_at_298_K_J_per_mol_K": 372, "strongest_harmonic_infrared_bands_[cm⁻¹,km/mol]": [[501, 63], [1192, 67], [1883, 210], [1942, 166], [3114, 52]], "atoms_Å": "Sb 0.000 0.000 0.000; H 1.480 -0.543 0.707; H -0.831 -1.296 0.753; C 2.216 -2.267 -1.925; C 0.694 -2.281 -1.923; C 0.151 -2.937 -3.183; N 0.101 -0.958 -1.777; H 2.623 -3.280 -1.983; H 2.607 -1.797 -1.021; H 2.588 -1.708 -2.789; H 0.355 -2.866 -1.061; H 0.448 -2.366 -4.068; H 0.539 -3.952 -3.297; H -0.938 -2.977 -3.156; H 0.387 -0.337 -2.523"}}, {"species": "propene", "name": "propene", "formula": "C3H6", "smiles": "C=CC", "spin": "singlet"}], "run_times": ["search over shapes, conformers and spins, with the learned potential OrbMol-v2, 3 runs (9 to 24 atoms): 18 to 222 s each on 4 vCPUs (AMD EPYC).", "PBE0-D3(BJ) relaxations and vibrations, in our DFT code, 2 runs (15 to 24 atoms): 142 to 437 s each on 8 vCPUs (AMD EPYC).", "single points in four functionals, with PBE0's charges and bond orders, in our DFT code, 3 runs (15 to 24 atoms): 91 to 209 s each on 8 vCPUs (AMD EPYC, Intel Xeon).", "PBE0-D3(BJ) relaxations and vibrations, in our DFT code (9 atoms): 12 s on 4 vCPUs (AMD EPYC).", "single points in four functionals, with PBE0's charges and bond orders, in our DFT code (9 atoms): 27 s on 4 vCPUs (AMD EPYC).", "PBE0 single points without and with spin–orbit coupling, in our DFT code, 2 runs (24 atoms): 26 s each on 8 vCPUs (AMD EPYC).", "CCSD(T) in a triple-zeta basis, and MP2 in a quadruple-zeta one, in our DFT code, 2 runs (24 atoms): 458 to 514 s each on 32 vCPUs (AMD EPYC).", "PBE0 single points without and with spin–orbit coupling, in our DFT code, 2 runs (9 to 15 atoms): 4 to 14 s each on 4 vCPUs (AMD EPYC).", "CCSD(T) in a triple-zeta basis, and MP2 in a quadruple-zeta one, in our DFT code (15 atoms): 75 s on 16 vCPUs (AMD EPYC).", "CCSD(T) in a triple-zeta basis, and MP2 in a quadruple-zeta one, in our DFT code (9 atoms): 7 s on 8 vCPUs (AMD EPYC).", "search for the saddle point, with the learned potential OrbMol-v2 (24 atoms): 502 s on 4 vCPUs (AMD EPYC).", "PBE0-D3(BJ) saddle search and vibrations, in our DFT code (24 atoms): 180 s on 8 vCPUs (AMD EPYC)."]}